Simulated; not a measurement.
{"formula": "Cs4TlMn3Br12", "space_group": "Im-3m", "property": "refractive index and optical absorption", "method": {"name": "r²SCAN+U+rVV10 by independent particles, moved to HSE06's gap, without excitons, local fields, phonons or spin–orbit coupling", "program": "dft", "known_error": "We have no test on magnets, and in our tests on 54 other crystals with direct gaps over 1.2 eV, it missed the refractive index measured below the gap by 3% on average."}, "notes": ["HSE06 can hold up moments and open a false gap in a compound that is really a metal, as many with one d electron or a mixed valence are.", "The onsets share the error of HSE06's gap. In our tests on 44 magnetic insulators of 3d metals, HSE06 missed the measured gap, mostly an edge of absorption, by 0.7 eV on average, and was usually too wide.", "The remaining notes are on the crystal's structure and ground state.", "In our tests on five chlorides and bromides, the gap in r²SCAN with a U was up to 1.5 eV too narrow.", "r²SCAN+U+rVV10 can choose the wrong magnetic order, or give one to a crystal that really has none."], "caution": "Some of these results are doubtful; see the notes after them.", "structure": {"cell": {"a": 10.944}, "sites": [["Cs", "8c", 0.25, 0.25, 0.25], ["Tl", "2a", 0, 0, 0], ["Mn", "6b", 0, 0.5, 0.5], ["Br", "12d", 0.25, 0, 0.5], ["Br", "12e", 0.2653, 0, 0]], "relaxed_in": "r²SCAN+U+rVV10 (U = 1.7 eV on Mn)", "starting_structure": "a calculated one from the Alexandria database"}, "values": {"refractive_index_at_long_wavelengths": 2.27, "electronic_permittivity": 5.17, "refractive_index_at_589_nm": 1.57, "abbe_number": null, "onset_of_direct_absorption_at_1_per_μm_eV": 1.01, "onset_above_band_gap_eV": 0.48, "onset_of_direct_absorption_at_10_per_μm_eV": 1.35, "direct_absorption_at_589_nm_per_μm": 9.2, "efficiency_of_an_ideal_solar_cell_0.5_μm_thick_by_direct_absorption_percent": 11.7}, "ground_state": {"method": "r²SCAN+U+rVV10", "program": "dft", "energy_above_hull_meV_per_atom": 36, "magnetic_order": "antiferromagnetic"}, "notes_on_the_results": {"notes": ["Every transition is moved up by 0.35 eV, which makes the least direct gap 0.53 eV, as in HSE06. That is also its band gap. The calculated cell, of 40 atoms, is nearly 8 copies of a smaller one, whose bands it folds together, so the least direct gap here may be an indirect gap of that smaller cell.", "The transition across r²SCAN+U+rVV10's least direct gap is forbidden or nearly so: its Kane energy 2|p|²/m is under 0.01 eV. The first transition at that point whose mean Kane energy is 1 eV or more lies 0.67 eV higher.", "Direct absorption that is under 1 per μm, but can still matter in a thick piece, begins at the least direct gap of 0.53 eV.", "Up to 8 eV, the mean ε₂, smoothed by 0.1 eV, has peaks of 6.1 at 1.5 eV and 3.0 at 5.4 eV.", "Light of 589 nm lies above the direct gap, so the index there is the real part of a complex one, which we haven't tested and which can change fast with the wavelength. The index rises by 0.0107 from 656 to 486 nm, for an Abbe number of 52.3, which doesn't count, since the crystal absorbs at or near those wavelengths.", "Sunlight (AM1.5G) offers 65.6 mA/cm² above the band gap of 0.53 eV, of which a film 500 nm thick on a mirror, with no reflection at its front, absorbs 48.0. With only the radiative loss of a perfect absorber with that gap, a film's efficiency would be 11.7%. That is as uncertain as the absorption near the edge.", "The shift exceeds the gap that it corrects, so the strength of the absorption near the edge is uncertain. Where that absorption is strong, the index is uncertain too, even at long wavelengths. In a magnet one shift for all transitions is crude, and those within an ion's own shell, which colour many such crystals, are missing. If p, d or f levels of Tl form a band edge, spin–orbit coupling mixes them, which can brighten a weak or forbidden transition, though not one that parity forbids.", "The remaining notes are on the crystal's structure and ground state.", "The ground state's band edges weren't searched for again with spin–orbit coupling, so its gap with that may be too wide."]}, "run_times": {"this_property": ["HSE06 single point with band energies, 3 runs (40 atoms, 4 k-points, bands at 2 k-points, spin-polarised): 49 to 58 s each on 32 vCPUs (Intel Xeon), summing to 2.8 min.", "PBEsol+U single point, 2 runs (40 atoms, 4 k-points, spin-polarised): 16 to 17 s each on 4 vCPUs (Intel Xeon).", "PBEsol+U search for the lowest filling of the orbitals (40 atoms, 4 k-points, spin-polarised, light settings): 2.4 min on 4 vCPUs (Intel Xeon).", "r²SCAN+U+rVV10 single point with independent-particle optics (40 atoms, 108 k-points, 433 bands, k·p interpolation between the k-points, spin-polarised): 3.8 min on 16 vCPUs (Intel Xeon).", "r²SCAN+U+rVV10 single point with independent-particle optics (40 atoms, 108 k-points, 1 k-point for the optics, 82 empty bands, spin-polarised): 1.7 min on 16 vCPUs (Intel Xeon).", "Together these used 3.1 vCPU-hours."]}}